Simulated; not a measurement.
{"formula": "C12S2Cl10", "space_group": "C2/c", "property": "relaxed structure and formation energy", "method": {"name": "r²SCAN+rVV10", "program": "dft", "known_error": "On crystals of molecules or chains in our tests, it missed measured formation enthalpies by 0.07 eV per atom and volumes by 3% on average. Its competing phases and elements may have used any of our builds. Put on one zero, their energies agreed within 0.13 meV per atom in nine of ten, but about one magnetic run in fifty ended in another state."}, "notes": ["A learned potential took the relaxation's first steps, and DFT finished it. No distortion of lower symmetry was looked for, except any that an order of spins or orbitals brings, so the crystal may be unstable against one.", "The hull is built from a list of measured and predicted phases of these elements, in the same method. Most of those were relaxed by a learned potential and then loosely by DFT, which in a few left the potential's cell as it was.", "The cohesive energy is relative to free atoms, and not to free molecules.", "A label such as C1 counts that element's sites, in the structure's order.", "Our list of phases has no other structure of this formula, so none was compared.", "In a crystal of molecules, the gap in r²SCAN+rVV10 was typically 35 to 45% narrower than by G₀W₀ in our tests."], "structure": {"cell": {"a": 15.091, "b": 8.615, "c": 14.062, "beta": 110.72}, "sites": [["C", "8f", 0.0785, 0.1698, 0.3738], ["C", "8f", 0.1052, 0.3212, 0.3588], ["C", "8f", 0.1411, 0.0455, 0.3856], ["C", "8f", 0.1979, 0.3474, 0.3617], ["C", "8f", 0.2328, 0.0734, 0.3867], ["C", "8f", 0.2385, 0.2755, 0.6253], ["S", "8f", 0.021, 0.4737, 0.3284], ["Cl", "8f", 0.0322, 0.1328, 0.1231], ["Cl", "8f", 0.1053, 0.1408, 0.8933], ["Cl", "8f", 0.1265, 0.2416, 0.6243], ["Cl", "8f", 0.1888, 0.4235, 0.0948], ["Cl", "8f", 0.2344, 0.4675, 0.8503]], "relaxed_in": "r²SCAN+rVV10", "before_relaxation": {"source": "a measured one from the Crystallography Open Database", "space_group": "C2/c", "cell": {"a": 15.188, "b": 8.685, "c": 14.645, "beta": 111.12}, "sites": [["C", "8f", 0.079, 0.1684, 0.3717], ["C", "8f", 0.1045, 0.3176, 0.3557], ["C", "8f", 0.1418, 0.0469, 0.3872], ["C", "8f", 0.1967, 0.3433, 0.3596], ["C", "8f", 0.2332, 0.0748, 0.3893], ["C", "8f", 0.2397, 0.277, 0.6239], ["S", "8f", 0.0202, 0.4681, 0.3252], ["Cl", "8f", 0.032, 0.1316, 0.1269], ["Cl", "8f", 0.1077, 0.1376, 0.8988], ["Cl", "8f", 0.1272, 0.2427, 0.6203], ["Cl", "8f", 0.1879, 0.4263, 0.0895], ["Cl", "8f", 0.2314, 0.4736, 0.8446]]}}, "values": {"formation_energy_eV_per_atom": -0.056, "energy_above_hull_meV_per_atom": 123, "cohesive_energy_eV_per_atom": 4.71, "band_gap_eV": 2.69, "gap_is_direct": false, "least_direct_gap_eV": 2.8, "density_g_per_cm3": 2.19, "volume_Å3_per_atom": 17.81, "magnetic_order": "none", "dimensions_of_bonding": 0, "is_polar": false, "nearest_neighbours_Å": {"C–C": 1.4, "C–Cl": 1.71, "C–S": 1.77}, "neighbours": {"C1, C3, C4, C5 and C6": "2 C at 1.40 Å (120 to 121° apart) and 1 Cl at 1.71 to 1.72 Å", "C2": "2 C at 1.40 Å (119° apart) and 1 S at 1.77 Å", "S": "1 C at 1.77 Å and 1 S at 2.07 Å (C–S–S 100°)", "Cl1, Cl2, Cl3, Cl4 and Cl5": "1 C at 1.71 to 1.72 Å"}, "lowest_mixture_of_other_formulas": [{"formula": "C2Cl6", "space_group": "Pnma", "share_of_atoms": 0.444, "formation_energy_eV_per_atom": -0.301, "structure_is_from": "the Materials Project"}, {"formula": "C", "share_of_atoms": 0.389}, {"formula": "S2Cl2", "space_group": "Fdd2", "share_of_atoms": 0.167, "formation_energy_eV_per_atom": -0.269, "structure_is_from": "the Materials Project"}], "energy_above_that_mixture_meV_per_atom": 123}, "measured": ["Measured at 298 K: a = 15.188 Å, b = 8.685 Å, c = 14.645 Å and β = 111.12° (Deng et al., Acta Crystallographica E, 2003; COD 2202260). The relaxed volume is 5.1% smaller. In the measured cell, the relaxed fractional coordinates put every atom within 0.10 Å of its measured place.", "Measured: volume 18.77 Å³/atom (298 K, diffraction)."], "notes_on_the_results": {"notes": ["Its volume ends 5% smaller than in the measured structure from which it began. The calculation leaves out thermal and zero-point expansion.", "The strongest bonds, judged by their lengths, form separate C₁₂S₂Cl₁₀ groups, and the shortest contact between those is C–C at 3.38 Å.", "The formation energy is relative to graphite, orthorhombic S₈ and Cl₂ molecules.", "No moments survive from a start with parallel spins.", "The band gap is indirect, from a point near k = (0, 0.5, 0) to the zone-boundary point k = (1, 0, 0). The least direct gap lies at the zone-boundary point k = (1, 0, 0). Here k is in the reciprocal axes of the conventional cell."]}, "run_times": {"relaxation_and_ground_state": ["The learned potential PET-MAD, first guess at the structure, which DFT may not use (48 atoms): 14 s on 4 vCPUs (AMD EPYC).", "r²SCAN+rVV10 single point (48 atoms, 15 k-points, spin-polarised): 24 s on 16 vCPUs (Intel Xeon).", "r²SCAN+rVV10 relaxation, 3 runs (48 atoms): from 10 s (15 k-points, 2 steps) to 51 s (15 k-points, 9 steps) on 16 vCPUs (Intel Xeon), summing to 90 s.", "r²SCAN+rVV10 single point with band energies, 3 runs (48 atoms, 15 k-points): from 13 s (bands at 30 k-points) to 43 s (bands at 50 k-points) on 16 vCPUs, summing to 90 s.", "Together these used 55 vCPU-minutes."]}}